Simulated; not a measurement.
{"formula": "K3BiF6", "space_group": "P2_1/c", "property": "relaxed structure and formation energy", "method": {"name": "r²SCAN", "program": "dft", "known_error": "On oxides and halides in our tests, it missed measured formation enthalpies by 0.07 eV per atom and volumes by 1% on average. Its competing phases and elements may have used any of our builds. Put on one zero, their energies agreed within 0.13 meV per atom in nine of ten, but about one magnetic run in fifty ended in another state."}, "notes": ["A learned potential took the relaxation's first steps, and DFT finished it. No distortion of lower symmetry was looked for, except any that an order of spins or orbitals brings, so the crystal may be unstable against one.", "The values with spin–orbit coupling rest on a further run, with no atom moved. All the others leave it out. In our tests on four compounds of Pb, formation energies lay 0.12 eV per atom below measured enthalpies on average without the coupling, and 0.03 below with it.", "The hull is built from a list of measured and predicted phases of these elements, in the same method. Most of those were relaxed by a learned potential and then loosely by DFT, which in a few left the potential's cell as it was.", "Without spin–orbit coupling, which lowers free atoms of Tl, Pb, Bi and Po, the cohesive energy is too high.", "A label such as K1 counts that element's sites, in the structure's order.", "The formation energy is relative to bcc K, rhombohedral Bi and F₂ molecules.", "Without spin–orbit coupling, the gap in r²SCAN of a compound of Pb, Bi or Po can be far wider than the real one, as it is in PbTe and Bi₂Te₃.", "With spin–orbit coupling a gap in r²SCAN is usually too narrow, so it needn't be nearer the real one than the gap without."], "values": {"formation_energy_eV_per_atom": -2.841, "energy_above_hull_meV_per_atom": 18, "cohesive_energy_eV_per_atom": 3.85, "band_gap_eV": 5.47, "gap_is_direct": true, "least_direct_gap_eV": 5.47, "density_g_per_cm3": 3.8, "volume_Å3_per_atom": 19.24, "magnetic_order": "none", "formation_energy_with_spin_orbit_eV_per_atom": -2.783, "band_gap_with_spin_orbit_eV": 4.6, "least_direct_gap_with_spin_orbit_eV": 4.6, "dimensions_of_bonding": 3, "is_polar": false, "nearest_neighbours_Å": {"Bi–F": 2.26, "K–F": 2.56}, "neighbours": {"K1": "6 F (2 at 2.56, 2 at 2.64 and 2 at 2.65 Å) [KF₆ octahedron, angles 82 to 98°]", "K2": "7 F at 2.64 to 3.14 Å [1 more F at 3.55 Å]", "Bi": "6 F (2 at 2.26, 2 at 2.27 and 2 at 2.28 Å) [BiF₆ octahedron, angles 87 to 93°]", "F1": "1 Bi at 2.26 Å and 4 K (2 at 2.56 to 2.65 and 2 at 3.01 to 3.14 Å)", "F2": "1 Bi at 2.28 Å and 3 K (1 at 2.64, 1 at 2.65 and 1 at 2.83 Å)", "F3": "1 Bi at 2.27 Å and 3 K (1 at 2.64, 1 at 2.65 and 1 at 2.68 Å)"}, "shortest_distances_of_other_pairs_Å": {"K–K": 3.67, "K–Bi": 3.77}, "lowest_mixture_of_other_formulas": [{"formula": "K2BiF5", "space_group": "Pnma", "share_of_atoms": 0.8, "formation_energy_eV_per_atom": -2.842, "structure_is_from": "the Materials Project"}, {"formula": "KF", "space_group": "Fm-3m", "share_of_atoms": 0.2, "formation_energy_eV_per_atom": -2.929, "structure_is_from": "the Materials Project"}], "energy_above_that_mixture_meV_per_atom": 18}, "structure": {"cell": {"a": 6.375, "b": 6.667, "c": 10.912, "beta": 123.91}, "sites": [["K", "2a", 0, 0, 0], ["K", "4e", 0.2194, 0.058, 0.7414], ["Bi", "2d", 0.5, 0, 0.5], ["F", "4e", 0.1588, 0.1817, 0.4454], ["F", "4e", 0.2418, 0.727, 0.4183], ["F", "4e", 0.3993, 0.0701, 0.2696]], "relaxed_in": "r²SCAN", "before_relaxation": {"source": "a calculated one from the Alexandria database", "space_group": "P2_1/c", "cell": {"a": 6.474, "b": 6.74, "c": 11.204, "beta": 124.17}, "sites": [["K", "2a", 0, 0, 0], ["K", "4e", 0.2232, 0.0534, 0.7417], ["Bi", "2d", 0.5, 0, 0.5], ["F", "4e", 0.1606, 0.1807, 0.447], ["F", "4e", 0.2453, 0.7263, 0.4199], ["F", "4e", 0.3972, 0.0685, 0.2725]]}}, "notes_on_the_results": {"notes": ["Learned potentials relaxed some other structures of this formula and put them higher, and DFT didn't calculate them. The nearest is in space group Fm-3m, and is estimated to lie about 95 meV per atom higher.", "The relaxed crystal is itself among the listed phases, one from Alexandria.", "No moments survive from a start with parallel spins.", "The band gap is direct, at the zone-boundary point k = (0, 0.5, 0.5). Here k is in the reciprocal axes of the conventional cell."]}, "run_times": {"relaxation_and_ground_state": ["The learned potential PET-MAD, first guess at the structure, which DFT may not use (20 atoms): 12 s on 4 vCPUs (Intel Xeon).", "r²SCAN single point, 2 runs (20 atoms): 12 s (18 k-points) and 28 s (24 k-points, spin-polarised) on 4 vCPUs (Intel Xeon).", "r²SCAN single point (20 atoms, 96 k-points): 8 s on 16 vCPUs (Intel Xeon).", "r²SCAN relaxation (20 atoms, 24 k-points, 4 steps): 7 s on 16 vCPUs (Intel Xeon).", "r²SCAN single point with band energies, 2 runs (20 atoms, 24 k-points): 8 s (bands at 32 k-points) and 13 s (bands at 79 k-points) on 16 vCPUs (Intel Xeon).", "r²SCAN+SOC single point with band energies, 2 runs (20 atoms, 18 k-points): 14 s (bands at 12 k-points) and 15 s (with a search for the band edges over many further k-points) on 16 vCPUs (Intel Xeon).", "Together these used 21 vCPU-minutes."]}}